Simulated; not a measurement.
{"formula": "SnV(PO4)2", "space_group": "P2_1/m", "property": "magnetic ground state among collinear orders", "method": {"name": "r²SCAN+U (U = 1 eV on V)", "program": "dft", "known_error": "On oxides and halides with a U in our tests, it told rightly whether a magnet has a net moment or is an antiferromagnet in 158 of 184, missed measured ordered moments by 0.3 μB on average, and gave an order to 10 of 11 that really have none. Its competing phases and elements may have used any of our builds. Put on one zero, their energies agreed within 0.13 meV per atom in nine of ten, but about one magnetic run in fifty ended in another state."}, "notes": ["The moments are spins alone, and a site's is that within a sphere whose radius is about 0.4 of its atom's shortest bond.", "The values with spin–orbit coupling rest on a further run, with no atom moved and the spins started along c. All the others leave it out.", "In our tests on oxides, the gap in r²SCAN with a U missed measured ones by 0.5 eV on average, and was about as often too wide as too narrow."], "caution": "Some of these results are doubtful; see the notes after them.", "structure": {"cell": {"a": 4.922, "b": 5.879, "c": 9.961, "beta": 90.46}, "sites": [["Sn", "2e", 0.0621, 0.25, 0.2242], ["V", "2e", 0.4357, 0.25, 0.7293], ["P", "2e", 0.6351, 0.25, 0.4101], ["P", "2e", 0.8881, 0.25, 0.9132], ["O", "2e", 0.1889, 0.25, 0.8968], ["O", "2e", 0.3311, 0.25, 0.3752], ["O", "2e", 0.6751, 0.25, 0.5582], ["O", "2e", 0.8101, 0.25, 0.0623], ["O", "4f", 0.256, 0.5437, 0.1592], ["O", "4f", 0.2159, 0.5483, 0.6643]], "relaxed_in": "r²SCAN+U (U = 1 eV on V)", "starting_structure": "a calculated one from the Materials Project"}, "values": {"magnetic_order": "antiferromagnetic", "kind_of_order_is_decided_in_this_method": true, "net_moment_μB_per_formula_unit": 0.0, "site_moments_μB": {"V": [2.23, -2.23]}, "with_spin_orbit": {"sizes_of_spin_moments_μB": {"V": 2.23}}, "without_it_on_the_same_k_points": {"sizes_of_spin_moments_μB": {"V": 2.23}}, "list_of_orders": [{"order": "the ground state's order (spins opposed in none of the V–V pairs at 4.92 Å, half at 5.47 Å and half at 6.17 Å)", "energy_meV_per_magnetic_atom": -3.1}, {"order": "spins opposed in all of the V–V pairs at 4.92 Å, half at 5.47 Å and half at 6.17 Å", "energy_meV_per_magnetic_atom": -2.6}, {"order": "spins opposed in none of the V–V pairs at 4.92 Å, all at 5.47 Å and all at 6.17 Å", "energy_meV_per_magnetic_atom": -0.7}, {"order": "spins opposed in none of the V–V pairs at 4.92 Å, all at 5.47 Å and none at 6.17 Å", "energy_meV_per_magnetic_atom": -0.6}, {"order": "parallel spins", "energy_meV_per_magnetic_atom": 0}]}, "ground_state": {"method": "r²SCAN+U", "program": "dft", "energy_above_hull_meV_per_atom": 87}, "notes_on_the_results": {"notes": ["By their coarse meshes of k-points, the list's energies can be several meV off.", "Spins are parallel out to 4.92 Å, and opposed in half of the V–V pairs at 5.47 Å and in all at 5.88 Å. The spins form alternating (210) layers, 2.3 Å apart.", "This is the lowest state found from 11 collinear starts. The list's distances and energies, per V, are from rougher runs with fewer k-points, on the structure relaxed from parallel spins. With the full k-points, and relaxed only where that promised a gain, this state lies 3.1 meV per V below parallel spins. Relaxing this order promised next to no gain, so its structure is the one to which the parallel start relaxed. The list leaves out further states, from −0.4 up."]}}